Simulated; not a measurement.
{"formula": "CdGeP2", "space_group": "I-42d", "property": "the electronic and static permittivities, Born charges and optical vibrations at Γ", "method": {"name": "the dielectric response, starting from the crystal as relaxed in r²SCAN", "program": "our DFT code", "run_in": "r²SCAN", "as_run": ["Our DFT code calculated the response to a field and the vibrations at Γ by perturbation theory in r²SCAN, for the relaxed crystal. The k-mesh may be coarse for the vibrations. It wasn't refined further, since a small error in their forces would change the static permittivity by under 4%."], "by_quantity": ["birefringence: r²SCAN, of the electrons alone, at long wavelengths; in size", "refractive index: r²SCAN, of the electrons alone, at long wavelengths"], "in_general": "Perturbation theory gives the electronic permittivity and, except in most magnets, the Born charges. Where it can't take the ground state's functional, another stands in. Harmonic vibrations give the ions' part. Against measurements, r²SCAN's electronic permittivity was typically 5% off (HSE06's 2%), at worst 31% high or 66% low, and the top frequency 3%. Across 120 crystals, r²SCAN's static permittivity was typically 4% off below 20, and 21% above. Our DFT code gives the electrons' response and force constants. A repeat uses VASP. Our own scripts take slopes where runs give only forces or Berry phases, impose symmetry and sum rules, find the modes, and apply Gonze and Lee's formulas.", "caveats": ["In our tests r²SCAN's ε∞ was 7% above measurement in GaAs, but 29% in Cu₂O, whose band edge has d states."]}, "notes": ["Our DFT code calculated the response to a field and the vibrations at Γ by perturbation theory in r²SCAN, for the relaxed crystal. The k-mesh may be coarse for the vibrations. It wasn't refined further, since a small error in their forces would change the static permittivity by under 4%."], "caution": "Some of these results are doubtful; see the notes after them.", "values": {"electronic_permittivity": 10.84, "static_permittivity": 13.2, "refractive_index": 3.292, "birefringence": 0.025, "lowest_optical_vibration_at_Γ_in_cm⁻¹": 65, "highest_vibration_at_Γ_without_the_longitudinal_shift_in_cm⁻¹": 383, "highest_vibration_at_Γ_with_the_longitudinal_shift_in_cm⁻¹": 393}, "structure": {"cell": {"a": 5.76, "c": 10.828}, "sites": [["Cd", "4a", 0, 0, 0], ["Ge", "4b", 0, 0, 0.5], ["P", "8d", 0.2834, 0.25, 0.125]], "relaxed_in": "r²SCAN", "starting_structure": "a measured one from the Crystallography Open Database"}, "notes_on_the_results": {"notes": ["Electronic permittivity ε∞, with the ions held: 10.78 in the plane of a and b and 10.94 along c, with a mean of 10.84. Well below the gap and above the vibrations, the mean gives a refractive index of 3.292, and the birefringence is 0.025, with the higher index for a field along c. In r²SCAN, whose gaps are usually too narrow, the least direct gap is only 1.25 eV, so the index and the figures that follow from it may be too large. In our tests r²SCAN's ε∞ was 7% above measurement in GaAs, but 29% in Cu₂O, whose band edge has d states.", "Born charges in e, as means over directions: Cd +2.01 (principal values +1.72, +2.15 and +2.15), Ge +2.28, P −2.14 (principal values −2.35, −2.11 and −1.97).", "Static permittivity, with the ions free and the cell held: 13.3 in the plane of a and b and 13.2 along c, with a mean of 13.2. Of the 2.39 that the ions add to the mean, 0.68 comes from the vibration at 345 cm⁻¹ (kinetic energy 69% P and 29% Ge), 0.56 from that at 286 cm⁻¹ (82% P) and 0.31 from that at 283 cm⁻¹ (86% P and 14% Cd). The lowest vibration that adds 0.1 or more is at 120 cm⁻¹ (52% Ge, 32% Cd and 16% P), and adds 0.18. The polar vibrations' mean frequency, weighted by what each adds and taken over inverse squares, is 251 cm⁻¹. That leaves out those under 120 cm⁻¹, which together add only 0.04.", "Optical vibrations at Γ, without the longitudinal shift, in cm⁻¹: 65* (×2), 85, 89*, 120* (×2), 179* (×2), 222, 283* (×2), 286*, 296, 313, 345* (×2), 348, 364, 370* (×2), 383*. Those marked * are infrared-active. The lowest one's kinetic energy is 79% Cd and 14% P, and the highest one's 81% P and 19% Ge. With the field that a long polar wave brings, the highest frequency in any direction is 393 cm⁻¹."], "on_the_method": {"caveats": ["In r²SCAN, whose gaps are usually too narrow, the least direct gap is only 1.25 eV, so the index and the figures that follow from it may be too large."]}}, "run_times": {"this_calculation": ["Our DFT code, r²SCAN DFPT Γ-point phonons, permittivity and Born charges with their ground state (8 atoms, 147 k-points, 256-point k-mesh for the field's response in a reduced basis): 2.2 min on 16 vCPUs (AMD EPYC).", "Our DFT code, r²SCAN DFPT permittivity and Born charges with their ground state (8 atoms, 600 k-points, 1,152-point non-uniform k-mesh for the field's response in a reduced basis): 15 min on 16 vCPUs (Intel Xeon).", "Together these used 4.7 vCPU-hours."]}}